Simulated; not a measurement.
{"formula": "CoTeO4", "space_group": "P2/m", "property": "effective masses", "method": {"name": "r²SCAN+U+rVV10 without spin–orbit coupling or phonons, as the bare bands' conductivity masses, averaged over each edge's carriers at 300 K", "program": "The DFT code and BoltzTraP2 26.3.1", "known_error": "We have no test on magnets, whose masses depend strongly on the functional and the U."}, "notes": ["The layers lie in the bc plane.", "A carrier's mass is the harmonic mean over directions.", "The distance to the next band is the least at one k-point, among the states within 0.1 eV of the edge.", "The moments are held in their order, which a real crystal may have lost at 300 K. Another order, even of nearly the same energy, can halve or double a heavy mass.", "Values are capped at 50 mₑ. A heavier mass is only rough, and the interpolation's noise can make it far too light.", "These masses can depend strongly on the U, and with the same U two codes differed by a quarter in one of our tests. Real carriers in such a crystal may hop as small polarons, which are left out.", "The remaining notes are on the crystal's structure and ground state.", "In our tests on oxides, the gap in r²SCAN with a U missed measured ones by 0.5 eV on average, and was about as often too wide as too narrow.", "r²SCAN+U+rVV10 can choose the wrong magnetic order, or give one to a crystal that really has none."], "caution": "Some of these results are doubtful; see the notes after them.", "values": {"electron_mass_mₑ": 0.5, "electron_masses_by_direction_mₑ": {"along b": 0.37, "at 10° from a": 0.54, "at 10° from the normal to the ab plane": 0.7}, "electron_mass_within_layers_mₑ": 0.47, "electron_density_of_states_mass_mₑ": 0.51, "effective_density_of_conduction_states_at_300_K_per_cm3": 9e+18, "distance_to_the_next_conduction_band_of_its_spin_eV": 0.64, "hole_mass_mₑ": 2.7, "hole_masses_by_direction_mₑ": {"along b": 0.91, "along a": "over 50", "normal to the ab plane": "over 50"}, "hole_mass_within_layers_mₑ": 1.8, "hole_density_of_states_mass_mₑ": 6.9, "effective_density_of_valence_states_at_300_K_per_cm3": 4.6e+20, "distance_to_the_next_valence_band_of_its_spin_eV": 0.69}, "structure": {"cell": {"a": 4.703, "b": 3.059, "c": 5.464, "beta": 113.61}, "sites": [["Co", "1a", 0, 0, 0], ["Te", "1f", 0, 0.5, 0.5], ["O", "2m", 0.2501, 0, 0.7181], ["O", "2n", 0.197, 0.5, 0.2611]], "relaxed_in": "r²SCAN+U+rVV10 (U = 2.3 eV on Co)", "starting_structure": "a calculated one from the Alexandria database"}, "ground_state": {"method": "r²SCAN+U+rVV10", "program": "dft", "energy_above_hull_meV_per_atom": 154, "magnetic_order": "antiferromagnetic"}, "notes_on_the_results": {"notes": ["Holes: 0.91 mₑ along b, 55 along a and 1100 normal to the ab plane, with a harmonic mean of 2.70. Within the layers the mass runs from 0.91 mₑ along b to 250 along c, with a harmonic mean of 1.82, or 1.80 with the heavier counted as 50. Their density-of-states mass, with all bands and valleys, is 6.93 mₑ. At the edge's own wavevector, the next band of its spin lies 0.86 eV lower. Among the states within 0.1 eV of the edge, that vertical distance falls to about 0.69 eV.", "The gap of these bands, 1.24 eV, is well under HSE06's, 2.28, but HSE06 can overstate the gaps of such compounds, so either may be the nearer.", "The magnetic cell is twice as large as the crystal's primitive cell. That folds the bands, so the next band can be the same one, brought from another wavevector.", "The remaining notes are on the crystal's structure and ground state.", "The crystal lies 154 meV per atom above another structure of this formula, one from the Materials Project in space group P2_1/c."]}, "run_times": {"this_property": ["r²SCAN+U+rVV10 single point with band energies, 5 runs (12 atoms, 288 k-points, spin-polarised): from 17 s (bands at 104 k-points) to 23 s (bands at 320 k-points) on 16 vCPUs (AMD EPYC), summing to 95 s.", "BoltzTraP2, band interpolation and Boltzmann transport (12 atoms, 8 bands, 527 irreducible k-points): 8 s on 4 vCPUs (AMD EPYC).", "Together these used 26 vCPU-minutes."]}}